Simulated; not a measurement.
{"formula": "MgMn5Cr(PO4)6", "space_group": "P1", "property": "effective masses", "method": {"name": "r²SCAN+U without spin–orbit coupling or phonons, as the bare bands' conductivity masses, averaged over each edge's carriers at 300 K", "program": "The DFT code and BoltzTraP2 26.3.1"}, "notes": ["A carrier's mass is the harmonic mean over directions.", "The distance to the next band is the least at one k-point, among the states within 0.1 eV of the edge.", "A density-of-states mass is that of one band with both spins which would hold as many carriers.", "The moments are held in their order, which a real crystal may have lost at 300 K. Another order, even of nearly the same energy, can halve or double a heavy mass.", "These masses can depend strongly on the U, and with the same U two codes differed by a quarter in one of our tests. Real carriers in such a crystal may hop as small polarons, which are left out.", "Coordinates of k are in the reciprocal axes of the conventional cell.", "The remaining notes are on the crystal's structure and ground state.", "In our tests on oxides, the gap in r²SCAN with a U missed measured ones by 0.5 eV on average, and was about as often too wide as too narrow.", "r²SCAN+U can choose the wrong magnetic order, or give one to a crystal that really has none."], "caution": "Some of these results are doubtful; see the notes after them.", "values": {"electron_mass_mₑ": 2.4, "electron_masses_by_direction_mₑ": {"at 7° from [1−10]": 1.2, "at 8° from [111]": 3.7, "at 20° from [11−1]": 6.8}, "electron_density_of_states_mass_mₑ": 1.9, "effective_density_of_conduction_states_at_300_K_per_cm3": 6.7e+19, "conduction_bottom_at": "zone-boundary point k = (0, 0, 0.5)", "distance_to_the_next_conduction_band_of_its_spin_eV": 0.72, "distance_to_the_conduction_bottom_of_the_other_spin_eV": 0.21, "hole_mass_mₑ": 5.4, "hole_masses_by_direction_mₑ": {"at 8° from the normal to the ab plane": 3.2, "at 6° from [110]": 5.6, "at 4° from [1−10]": 17}, "hole_density_of_states_mass_mₑ": 4.3, "effective_density_of_valence_states_at_300_K_per_cm3": 2.2e+20, "valence_top_at": "zone-boundary point k = (0.5, −0.5, 0)", "distance_to_the_next_valence_band_of_its_spin_eV": 0.13, "distance_to_the_valence_top_of_the_other_spin_eV": 0.06}, "structure": {"cell": {"a": 8.319, "b": 8.613, "c": 8.599, "alpha": 60.48, "beta": 60.38, "gamma": 87.64}, "sites": [["Mg", "1a", -0.0012, 0.0026, -0.0065], ["Mn", "1a", 0.1919, 0.7808, 0.21], ["Mn", "1a", 0.2598, 0.1632, 0.4617], ["Mn", "1a", 0.3196, 0.4906, 0.7919], ["Mn", "1a", 0.7417, 0.6057, 0.5185], ["Mn", "1a", 0.8035, 0.9692, 0.7966], ["Cr", "1a", 0.6782, 0.281, 0.2157], ["P", "1a", 0.0082, 0.0964, 0.2954], ["P", "1a", 0.4763, 0.1731, 0.71], ["P", "1a", 0.5044, 0.5909, -0.0078], ["P", "1a", 0.526, 0.8964, 0.2776], ["P", "1a", 1.009, 0.393, 0.7107], ["P", "1a", 0.9893, 0.666, 0.0135], ["O", "1a", -0.0057, 0.8621, 0.8434], ["O", "1a", 0.0436, 0.2151, 0.704], ["O", "1a", 0.0115, 0.0674, 0.487], ["O", "1a", 0.1832, 0.2474, 0.0947], ["O", "1a", 0.1764, 0.635, 0.8881], ["O", "1a", 0.1932, 0.4827, 0.6669], ["O", "1a", 0.2779, 0.0418, 0.9013], ["O", "1a", 0.3271, 0.6507, 0.0941], ["O", "1a", 0.3609, 0.8425, 0.2679], ["O", "1a", 0.4828, 0.4021, 0.1751], ["O", "1a", 0.4843, 0.2022, 0.5147], ["O", "1a", 0.4953, 0.061, 0.3065], ["O", "1a", 0.5052, 0.3643, 0.6818], ["O", "1a", 0.5114, 0.5621, 0.8249], ["O", "1a", 0.5429, 0.7384, 0.4534], ["O", "1a", 0.6374, 0.0966, 0.732], ["O", "1a", 0.6914, 0.7284, 0.8741], ["O", "1a", 0.7213, 0.9594, 0.0658], ["O", "1a", 0.8196, 0.1268, 0.3174], ["O", "1a", 0.8364, 0.3332, 0.9288], ["O", "1a", 0.8128, 0.5104, 0.1472], ["O", "1a", 0.9773, 0.5279, 0.534], ["O", "1a", 0.986, 0.7167, 0.1688], ["O", "1a", 1.004, 0.909, 0.3028]], "relaxed_in": "r²SCAN+U (U = 1.7 eV on Mn and 1 eV on Cr)", "starting_structure": "a calculated one from the Materials Project"}, "ground_state": {"method": "r²SCAN+U", "program": "dft", "energy_above_hull_meV_per_atom": 47, "magnetic_order": "ferrimagnetic"}, "notes_on_the_results": {"notes": ["HSE06 puts the valence top at Γ, so the holes' masses may differ from these.", "The gap of these bands, 1.02 eV, is well under HSE06's, 2.46, but HSE06 can overstate the gaps of such compounds, so either may be the nearer."], "on_the_method": {"known_error": "We have no test on magnets or on bands as narrow as its holes', whose masses depend strongly on the functional and the U, and whose real carriers often hop as small polarons."}}, "run_times": {"this_property": ["r²SCAN+U single point with band energies, 5 runs (37 atoms, 144 k-points, spin-polarised): from 2.6 min (bands at 63 k-points) to 6.8 min (bands at 320 k-points) on 16 vCPUs (AMD EPYC), summing to 28 min.", "BoltzTraP2, band interpolation and Boltzmann transport (37 atoms, 8 bands, 588 irreducible k-points): 6 s on 4 vCPUs (AMD EPYC).", "Together these used 7.6 vCPU-hours."]}}